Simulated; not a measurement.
{"formula": "Na2SrZrCl8", "space_group": "P2/m", "property": "spin–orbit splittings at the band edges", "method": {"name": "r²SCAN with spin–orbit coupling", "program": "dft", "known_error": "In our tests on 11 semiconductors with no atom heavier than tellurium, r²SCAN's split-off energies were typically 5% under the measured ones (in Carrier and Wei, arXiv:cond-mat/0403409), while its gaps are usually too narrow, and its spin splittings have had only one test against measurement (Sakano et al., arXiv:1205.3005)."}, "notes": ["The bands, and so the gap, were made self-consistent with spin–orbit coupling, with no atom moved.", "The crystal has an inversion, which with time reversal keeps every level twofold, so no band's spins are split.", "The remaining notes are on the crystal's structure and ground state.", "The gap of a halide in r²SCAN+rVV10 is typically 25 to 35% too narrow, by our tests."], "values": {"r²SCAN_gap_without_the_coupling_eV": 3.02, "r²SCAN_gap_with_the_coupling_eV": 3.02, "valence_top_at": "Γ", "conduction_bottom_at": "Γ", "valence_spin_splitting_meV": 0, "valence_spin_splitting_coefficient_α_eV_Å": 0, "conduction_spin_splitting_meV": 0, "conduction_spin_splitting_coefficient_α_eV_Å": 0}, "structure": {"cell": {"a": 6.136, "b": 8.33, "c": 6.43, "beta": 91.02}, "sites": [["Na", "2i", 0, 0.2462, 0], ["Sr", "1g", 0.5, 0, 0.5], ["Zr", "1h", 0.5, 0.5, 0.5], ["Cl", "2m", 0.2294, 0, 0.155], ["Cl", "2n", 0.2617, 0.5, 0.1864], ["Cl", "4o", 0.2691, 0.2875, 0.6533]], "relaxed_in": "r²SCAN+rVV10", "starting_structure": "a calculated one from the Alexandria database"}, "ground_state": {"method": "r²SCAN+rVV10", "program": "dft", "energy_above_hull_meV_per_atom": 62, "magnetic_order": "none"}, "notes_on_the_results": {"notes": ["Without the coupling, neither edge is a threefold level that lies clear of the other bands, so no split-off energy is given."]}, "run_times": {"this_property": ["r²SCAN single point, 2 runs (12 atoms): 8 s (36 k-points) and 25 s (108 k-points) on 4 vCPUs (Intel Xeon).", "r²SCAN single point with band energies (12 atoms, 36 k-points, bands at 73 k-points): 6 s on 16 vCPUs (AMD EPYC).", "r²SCAN single point with band energies (12 atoms, 36 k-points, bands at 20 k-points): 14 s on 4 vCPUs (Intel Xeon).", "r²SCAN+SOC single point with band energies (12 atoms, 36 k-points, with a search for the band edges over many further k-points): 35 s on 16 vCPUs (Intel Xeon).", "Together these used 14 vCPU-minutes."]}}